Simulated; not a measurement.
{"formula": "Na2Mg(CO3)2", "space_group": "R-3", "property": "the elastic constants, and the bulk, shear and Young's moduli", "method": {"name": "small strains, starting from the crystal as relaxed in PBE+D3", "program": "our DFT code", "run_in": "PBE+D3", "as_run": ["Our DFT code strained the relaxed crystal, in PBE+D3."], "by_quantity": ["bulk modulus: PBE+D3, Hill's mean"], "in_general": "The cell is strained slightly along each independent direction, its atoms are relaxed, and the elastic constants are read from the stresses, in the ground state's own method and magnetic order. The moduli are Hill's means for a dense polycrystal at 0 K. They say how a perfect crystal gives at first, and nothing of when it yields or breaks. Our DFT code, VASP or ABINIT gives the forces and stresses, and our own scripts fit the constants to them. Outside our DFT code they also relax the atoms, and they correct VASP's stress for its cutoff."}, "notes": ["Our DFT code strained the relaxed crystal, in PBE+D3."], "caution": "Some of these results are doubtful; see the notes after them.", "values": {"bulk_modulus_in_GPa": 71, "shear_modulus_in_GPa": 38, "Young's_modulus_in_GPa": 97}, "structure": {"cell": {"a": 4.952, "c": 16.346}, "sites": [["Na", "6c", 0, 0, 0.1989], ["Mg", "3a", 0, 0, 0], ["C", "6c", 0, 0, 0.4094], ["O", "18f", 0.0434, 0.4494, 0.2559]], "relaxed_in": "PBE+D3", "starting_structure": "a measured one from the Crystallography Open Database"}, "notes_on_the_results": {"notes": ["Elastic constants in GPa (atoms relaxed under strains of about 1%, x along a and y in the plane of a and b): C₁₁ = 176, C₁₂ = 46.8, C₁₃ = 30.9, C₃₃ = 99.7, C₄₄ = 22.7, C₁₄ = −12.6, C₁₅ = 4.8.", "A polycrystal, by Hill's mean: bulk modulus 71.1 GPa, shear modulus 38.2 GPa, Young's modulus 97.2 GPa, Poisson's ratio 0.27. The crystal is so anisotropic that the mean is only a rough guide, since Reuss's and Voigt's bounds put the shear modulus between 31.6 and 44.8 GPa."]}, "run_times": {"this_calculation": ["Our DFT code, PBE+D3 relaxation in a fixed cell for the elastic constants, 4 runs (11 atoms, 196 k-points): from 6 s to 40 s (both of those: 6 steps) on 16 vCPUs (AMD EPYC), summing to 62 s.", "Our DFT code, PBE+D3 relaxation in a fixed cell for the elastic constants (11 atoms, 196 k-points, 1 step): 8 s on 4 vCPUs (Intel Xeon).", "Together these used 17 vCPU-minutes."]}}